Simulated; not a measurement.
{"formula": "Hf6MnIr5", "space_group": "Immm", "property": "Bader charges", "method": {"name": "r²SCAN, with Bader's analysis of the density", "program": "our DFT code", "known_error": "In our tests on over 100 crystals, our DFT code's and VASP's mean charges of an element differed by 0.01 e in the median, and by about 0.3 e at most, in perchlorates, where our DFT code's match a calculation with all the electrons."}, "notes": ["Sites are numbered by element in the order of the structure's list, and are given only where an element's atoms differ by 0.05 e or more.", "A Bader charge is not an oxidation state: in a salt it's usually smaller, and in an alloy it also counts how the atoms share the space.", "Our own script averages the atoms' charges, and gives any maximum of the density on a bond between two like atoms of a non-metal or metalloid to those atoms.", "Electrons between the atoms, as in an electride, count as an atom's unless the density has a maximum there.", "The values leave out spin–orbit coupling."], "values": {"mean_charges_e": {"Hf": 1.7, "Mn": -0.57, "Ir": -1.92}, "charges_of_unlike_sites_e": {"Hf1": 1.65, "Hf2": 1.72, "Ir1": -2.15, "Ir2": -1.93, "Ir3": -1.8}, "mean_basin_volumes_Å3": {"Hf": 12.6, "Mn": 15.5, "Ir": 23.1}}, "structure": {"cell": {"a": 4.596, "b": 6.392, "c": 14.056}, "sites": [["Hf", "4g", 0, 0.2502, 0], ["Hf", "8l", 0, 0.2477, 0.337], ["Mn", "2b", 0, 0.5, 0.5], ["Ir", "2c", 0.5, 0.5, 0], ["Ir", "4i", 0, 0, 0.1583], ["Ir", "4j", 0.5, 0, 0.318]], "relaxed_in": "r²SCAN", "starting_structure": "a calculated one from the Alexandria database"}, "ground_state": {"method": "r²SCAN", "program": "our DFT code", "energy_above_hull_meV_per_atom": 85, "magnetic_order": "none"}, "run_times": {"this_property": ["Our DFT code, r²SCAN single point with Bader charges (12 atoms, 480 k-points): 56 s on 16 vCPUs (Intel Xeon)."]}}